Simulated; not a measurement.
{"formula": "CsRbGa3", "space_group": "I4/mmm", "property": "band gap", "method": {"name": "HSE06, without phonons or spin–orbit coupling, but for the values that name the coupling", "program": "dft", "known_error": "In our tests on 27 semiconductors to which it gave under 1 eV, HSE06 missed the measured gap by 0.2 eV on average."}, "notes": ["The change that spin–orbit coupling makes to the gap is from HSE06 made self-consistent with it.", "Coordinates of k are in the reciprocal axes of the conventional cell."], "values": {"band_gap_eV": 0.25, "gap_type": "indirect", "valence_top_at": "zone-boundary point k = (0.5, 0.5, 0)", "conduction_bottom_at": "Γ", "least_direct_gap_eV": 0.45, "least_direct_gap_at": "zone-boundary point k = (0.5, 0.5, 0)", "band_gap_with_spin_orbit_eV": 0.25, "least_direct_gap_with_spin_orbit_eV": 0.43}, "structure": {"cell": {"a": 6.192, "c": 16.038}, "sites": [["Cs", "4d", 0, 0.5, 0.25], ["Rb", "4e", 0, 0, 0.3926], ["Ga", "4e", 0, 0, 0.1265], ["Ga", "8i", 0.2937, 0, 0]], "relaxed_in": "r²SCAN", "starting_structure": "a calculated one from the Open Quantum Materials Database"}, "ground_state": {"method": "r²SCAN", "program": "dft", "energy_above_hull_meV_per_atom": 5, "band_gap_eV": 0.12, "magnetic_order": "none"}, "run_times": {"this_property": ["HSE06 single point with band energies, 4 runs (10 atoms): from 9 s (3×3×3 k-mesh, bands at 4 k-points) to 44 s (75 k-points, bands at 4 k-points) on 16 vCPUs, summing to 1.9 min.", "r²SCAN+SOC single point with band energies (10 atoms, 36 k-points, with a search for the band edges over many further k-points): 10 s on 16 vCPUs (Intel Xeon).", "HSE06+SOC single point with band energies, 2 runs (10 atoms, 3×3×3 k-mesh): 51 s (bands at 1 k-point) and 2.4 min (bands at 4 k-points) on 32 vCPUs (Intel Xeon).", "Together these used 2.3 vCPU-hours."]}}